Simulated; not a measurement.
{"formula": "B2S2O9", "space_group": "C2", "property": "vacancy", "of": {"defect": "B vacancy", "charge": 0}, "method": {"name": "r²SCAN+rVV10 supercell, relaxed in a fixed cell", "program": "dft", "known_error": "In 25 pure metals the vacancy's energy was 0.3 eV from the measured one on average and up to 1.1 eV off, and five vacancies other than O's in compounds with a gap were 0.2 to 1.1 eV too low; no alloy or metallic compound was checked, and of magnetic compounds only two oxides, whose O vacancies were 0.3 and 0.9 eV too high."}, "notes": ["It is in a supercell of 104 atoms that repeats every 11.0 Å.", "In the compound the chemical potential of B is at most its element's, and wherever it is lower, the vacancy costs less by as much.", "Only the neutral defect was calculated, though in a crystal with a gap a charged one may cost less.", "The remaining notes are on the crystal's structure and ground state.", "The gap in r²SCAN+rVV10 is typically 20 to 30% too narrow, by our tests."], "caution": "Some of these results are doubtful; see the notes after them.", "structure": {"cell": {"a": 7.769, "b": 4.151, "c": 8.459, "beta": 95.16}, "sites": [["B", "4c", 0.0019, 0, 0.8536], ["S", "4c", 0.1679, 0.4986, 0.7291], ["O", "2a", 0, 0.8552, 0], ["O", "4c", 0.0361, 0.7659, 0.7253], ["O", "4c", 0.1321, 0.2671, 0.8615], ["O", "4c", 0.166, 0.1614, 0.208], ["O", "4c", 0.1685, 0.3501, 0.5798]], "relaxed_in": "r²SCAN+rVV10", "starting_structure": "a calculated one from the Materials Project"}, "values": {"formation_energy_with_its_atom_put_in_its_element_eV": 10.02, "the_same_with_no_atom_moved_eV": 11.25, "element_as": "α-rhombohedral B (space group R-3m)", "change_of_net_moment_muB": 1.0}, "ground_state": {"method": "r²SCAN+rVV10", "program": "dft", "energy_above_hull_meV_per_atom": 0, "magnetic_order": "none"}, "notes_on_the_results": {"notes": ["Relaxing moves the nearest atoms: 4 O by between 0.16 Å inwards and 0.30 Å outwards. The distances that shorten by 0.4 Å or more, to under 3.6 Å, are 1 O–O from 2.44 to 1.46 Å, 1 O–S from 3.35 to 2.52 Å, 1 B–O from 3.22 to 2.39 Å, 2 O–O from 2.98 to 2.49 Å, 1 O–O from 3.62 to 3.22 Å and 2 O–O from 4.18 to 3.32 Å.", "The crystal's gap in r²SCAN+rVV10 is 7.70 eV, and the vacancy leaves 2.0 electrons in it, about 0.3 eV above the valence band, and 1.0 electrons in it, about 0.7 eV above the valence band, and 1.0 empty states in it, about 1.2 eV above the valence band, and 2.0 empty states in it, about 5.0 eV above the valence band. Further filled levels lie up to about 0.3 eV above the valence band.", "Many real oxides, nitrides and halides trap a hole on one or two anions beside a cation's vacancy, and a functional without exact exchange tends to spread it. So such a vacancy's empty levels may lie much deeper in the gap, and nothing here shows that it is a shallow acceptor.", "A learned potential (PET-OMat) gave DFT its first guess. It also pushed the atoms around this vacancy to look for other minima, and the lowest that it reached in that way led DFT to the same energy as another starting structure. From the undistorted crystal, DFT reached the same energy. Eight further starting structures for DFT had a new bond between two of the vacancy's anions, or one anion moved into the empty site. Those gave no clearly lower form. Also relaxed: the same site from a starting structure with bonded anions, 0.12 eV higher (its largest move is O's 1.46 Å, its shortest new contact is O–O at 1.41 Å and its highest filled level lies about 0.8 eV above the valence band); the same site from a starting structure with bonded anions, 0.14 eV higher (its largest move is B's 1.07 Å, its shortest new contact is B–O at 1.47 Å and its highest filled level lies about 0.6 eV above the valence band); the same site from a starting structure with bonded anions, 0.27 eV higher (its largest move is O's 1.26 Å, its shortest new contact is O–O at 1.41 Å and its highest filled level lies about 0.9 eV above the valence band); the same site from a starting structure with an anion in the empty site, 0.38 eV higher."]}, "run_times": {"this_property": ["The learned potential PET-OMat, relaxations of a supercell with a vacancy (103 atoms, 1 defect position): 2.0 min on 16 vCPUs (Intel Xeon).", "r²SCAN+rVV10 relaxation in a fixed cell, 23 runs (8 k-points): from 38 s (104 atoms, 6 steps) to 2.6 min (103 atoms, spin-polarised, 10 steps) on 16 vCPUs (AMD EPYC), summing to 34 min.", "r²SCAN+rVV10 single point, 26 runs (103 atoms, spin-polarised): from 31 s (8 k-points) to 86 s (16 k-points) on 16 vCPUs (AMD EPYC), summing to 19 min.", "r²SCAN+rVV10 single point, 2 runs (13 atoms): 7 s (64 k-points) and 9 s (128 k-points) on 4 vCPUs (AMD EPYC).", "Together these used 15 vCPU-hours.", "Its runs, timed or not, include those on the perfect crystal, but not any shared ones behind its element's energy."]}}